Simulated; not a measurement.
{"series": "Loss of an alkene from NHEt in MCl3(NHEt), in the gas", "what_changes": "the central atom, M", "about": "These values are gathered from the members' own records, and the series may have further members that aren't given here. A pair of members is compared in the methods that have both. The methods disagree on it if two put it in opposite orders, each by more than any stated margin, and it's otherwise too close to tell if one is within that margin. Signs are counted likewise. A percentage is null where the mean size is within the margin. Agreement between methods doesn't show that they're right.", "quantities": [{"quantity": "the reaction's enthalpy at 298 K, in kJ/mol", "methods_and_checks": ["Single points, in Gaussian bases, on PBE0-D3(BJ) structures, with shared vibrational and spin–orbit terms. CCSD(T) is in a triple-zeta basis, with MP2's correction to quadruple zeta. A member may never have been made. The check that follows covers only the members that are marked as within it. On 16 measured enthalpies of reductive elimination (of H2, CH4, SiH4 or a halogen, mostly from groups 13 and 14), ωB97M-V is off by a mean of 11 kJ/mol (3.7%), and passes the marks that were set beforehand."], "members": [{"member": "TiCl3(NHEt)", "ωB97M-V": 81.7, "PBE0-D3(BJ)": 98.1, "r²SCAN-D4": 88.9, "ωB97M(2)": 88.8, "CCSD(T)": 84.4}, {"member": "ZrCl3(NHEt)", "ωB97M-V": 74.3, "PBE0-D3(BJ)": 90.4, "r²SCAN-D4": 81.1, "ωB97M(2)": 79.0, "CCSD(T)": 74.5}, {"member": "HfCl3(NHEt)", "ωB97M-V": 71.4, "PBE0-D3(BJ)": 87.2, "r²SCAN-D4": 77.9, "ωB97M(2)": 76.9, "CCSD(T)": 70.8}, {"member": "SiCl3(NHEt)", "ωB97M-V": 71.2, "PBE0-D3(BJ)": 85.9, "r²SCAN-D4": 75.1, "ωB97M(2)": 73.3, "CCSD(T)": 67.6}, {"member": "GeCl3(NHEt)", "ωB97M-V": 70.8, "PBE0-D3(BJ)": 85.0, "r²SCAN-D4": 75.5, "ωB97M(2)": 73.6, "CCSD(T)": 68.4}, {"member": "SnCl3(NHEt)", "ωB97M-V": 69.3, "PBE0-D3(BJ)": 83.3, "r²SCAN-D4": 73.9, "ωB97M(2)": 71.3, "CCSD(T)": 66.4}], "agreement": {"margin": 4.0, "all methods": {"on_each_member's_sign": {"agree": 6, "disagree": 0}, "on_each_pair's_order": {"agree": 6, "disagree": 0, "too_close_to_tell": 9}}, "PBE0-D3(BJ) against ωB97M-V": {"on_each_member's_sign": {"agree": 6, "disagree": 0}, "on_each_pair's_order": {"agree": 6, "disagree": 0, "too_close_to_tell": 9}, "mean_difference": 15.2, "mean_absolute_difference_as_percent_of_the_mean_size": 20.8, "mean_absolute_difference_in_changes_between_members_as_percent_of_their_mean_size": 25.9}, "r²SCAN-D4 against ωB97M-V": {"on_each_member's_sign": {"agree": 6, "disagree": 0}, "on_each_pair's_order": {"agree": 6, "disagree": 0, "too_close_to_tell": 9}, "mean_difference": 5.62, "mean_absolute_difference_as_percent_of_the_mean_size": 7.7, "mean_absolute_difference_in_changes_between_members_as_percent_of_their_mean_size": 34.3}, "ωB97M(2) against ωB97M-V": {"on_each_member's_sign": {"agree": 6, "disagree": 0}, "on_each_pair's_order": {"agree": 6, "disagree": 0, "too_close_to_tell": 9}, "mean_difference": 4.03, "mean_absolute_difference_as_percent_of_the_mean_size": 5.5, "mean_absolute_difference_in_changes_between_members_as_percent_of_their_mean_size": 51.7}, "CCSD(T) against ωB97M-V": {"on_each_member's_sign": {"agree": 6, "disagree": 0}, "on_each_pair's_order": {"agree": 6, "disagree": 0, "too_close_to_tell": 9}, "mean_difference": -1.1, "mean_absolute_difference_as_percent_of_the_mean_size": 2.8, "mean_absolute_difference_in_changes_between_members_as_percent_of_their_mean_size": 58.6}}}, {"quantity": "the saddle point's enthalpy over the separate reactants at 298 K, in kJ/mol", "methods_and_checks": ["Single points, in Gaussian bases, on PBE0-D3(BJ) structures, with shared vibrational and spin–orbit terms. CCSD(T) is in a triple-zeta basis, with MP2's correction to quadruple zeta. A member may never have been made. The check that follows covers only the members that are marked as within it. A check on 9 measured activation energies (of β-hydride elimination from alkyls of B, Al and Ga, and of the decay of SiH4, Si2H6 and GeH4) missed its marks, as only 5 gave a saddle in PBE0. With ωB97M-V added for such saddles, 9 of the same cases give one, and ωB97M-V is off by a mean of 10 kJ/mol (6.3%), and most on Si2H6, whose saddle lies under its products. Its changes between like molecules are 83% off, and too few are clear for a verdict."], "members": [{"member": "TiCl3(NHEt)", "ωB97M-V": 299.3, "PBE0-D3(BJ)": 295.2, "r²SCAN-D4": 279.1, "ωB97M(2)": 296.5, "CCSD(T)": 298.1}, {"member": "ZrCl3(NHEt)", "ωB97M-V": 308.4, "PBE0-D3(BJ)": 302.0, "r²SCAN-D4": 285.0, "ωB97M(2)": 307.6, "CCSD(T)": 306.8}, {"member": "HfCl3(NHEt)", "ωB97M-V": 310.8, "PBE0-D3(BJ)": 303.6, "r²SCAN-D4": 286.0, "ωB97M(2)": 310.4, "CCSD(T)": 309.6}, {"member": "SiCl3(NHEt)", "ωB97M-V": 308.5, "PBE0-D3(BJ)": 300.7, "r²SCAN-D4": 282.9, "ωB97M(2)": 311.2, "CCSD(T)": 309.9}, {"member": "GeCl3(NHEt)", "ωB97M-V": 301.2, "PBE0-D3(BJ)": 290.7, "r²SCAN-D4": 273.4, "ωB97M(2)": 303.2, "CCSD(T)": 301.2}, {"member": "SnCl3(NHEt)", "ωB97M-V": 300.3, "PBE0-D3(BJ)": 260.6, "r²SCAN-D4": 240.3, "ωB97M(2)": 291.8, "CCSD(T)": 277.5}], "agreement": {"margin": 4.0, "all methods": {"on_each_member's_sign": {"agree": 6, "disagree": 0}, "on_each_pair's_order": {"agree": 8, "disagree": 1, "too_close_to_tell": 6}}, "PBE0-D3(BJ) against ωB97M-V": {"on_each_member's_sign": {"agree": 6, "disagree": 0}, "on_each_pair's_order": {"agree": 9, "disagree": 0, "too_close_to_tell": 6}, "mean_difference": -12.6, "mean_absolute_difference_as_percent_of_the_mean_size": 4.1, "mean_absolute_difference_in_changes_between_members_as_percent_of_their_mean_size": 213.8}, "r²SCAN-D4 against ωB97M-V": {"on_each_member's_sign": {"agree": 6, "disagree": 0}, "on_each_pair's_order": {"agree": 8, "disagree": 0, "too_close_to_tell": 7}, "mean_difference": -30.3, "mean_absolute_difference_as_percent_of_the_mean_size": 9.9, "mean_absolute_difference_in_changes_between_members_as_percent_of_their_mean_size": 238.5}, "ωB97M(2) against ωB97M-V": {"on_each_member's_sign": {"agree": 6, "disagree": 0}, "on_each_pair's_order": {"agree": 9, "disagree": 0, "too_close_to_tell": 6}, "mean_difference": -1.3, "mean_absolute_difference_as_percent_of_the_mean_size": 0.9, "mean_absolute_difference_in_changes_between_members_as_percent_of_their_mean_size": 79.3}, "CCSD(T) against ωB97M-V": {"on_each_member's_sign": {"agree": 6, "disagree": 0}, "on_each_pair's_order": {"agree": 9, "disagree": 0, "too_close_to_tell": 6}, "mean_difference": -4.23, "mean_absolute_difference_as_percent_of_the_mean_size": 1.5, "mean_absolute_difference_in_changes_between_members_as_percent_of_their_mean_size": 140.9}}}]}